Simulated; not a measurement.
{"formula": "Mg4IrZn", "space_group": "I4/mcm", "property": "Bader charges", "method": {"name": "r²SCAN, with Bader's analysis of the density", "program": "our DFT code", "known_error": "In our tests on over 100 crystals, our DFT code's and VASP's mean charges of an element differed by 0.01 e in the median, and by about 0.3 e at most, in perchlorates, where our DFT code's match a calculation with all the electrons."}, "notes": ["A Bader charge is not an oxidation state: in a salt it's usually smaller, and in an alloy it also counts how the atoms share the space.", "Our own script averages the atoms' charges, and gives any maximum of the density on a bond between two like atoms of a non-metal or metalloid to those atoms.", "Electrons between the atoms, as in an electride, count as an atom's unless the density has a maximum there.", "The values leave out spin–orbit coupling."], "values": {"mean_charges_e": {"Mg": 1.34, "Ir": -3.93, "Zn": -1.43}, "mean_basin_volumes_Å3": {"Mg": 9.3, "Ir": 46.2, "Zn": 31.4}}, "structure": {"cell": {"a": 6.474, "c": 10.941}, "sites": [["Mg", "16l", 0.1742, 0.6742, 0.138], ["Ir", "4a", 0, 0, 0.25], ["Zn", "4c", 0, 0, 0]], "relaxed_in": "r²SCAN", "starting_structure": "a calculated one from the Alexandria database"}, "ground_state": {"method": "r²SCAN", "program": "our DFT code", "energy_above_hull_meV_per_atom": 64, "magnetic_order": "none"}, "run_times": {"this_property": ["Our DFT code, r²SCAN single point with Bader charges (12 atoms, 432 k-points): 33 s on 4 vCPUs (AMD EPYC)."]}}